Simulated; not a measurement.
{"formula": "Tl3Y2SbSe6", "space_group": "C2/m", "property": "refractive index and optical absorption", "method": {"name": "r²SCAN+rVV10 by independent particles, moved to HSE06's gap, without excitons, local fields, phonons or spin–orbit coupling", "program": "dft", "known_error": "In our tests on 54 crystals with direct gaps over 1.2 eV, it missed the refractive index measured below the gap by 3% on average, while Abbe numbers were about a quarter too high, and absorption near the edge was often only half the measured."}, "notes": ["If p, d or f levels of Tl and Sb form a band edge, spin–orbit coupling mixes them, which can shrink the spread between polarisations.", "The onsets share the error of HSE06's gap. In our tests on 56 compounds of Tl, Pb or Bi, HSE06 without spin–orbit coupling missed the measured gap by 0.5 eV on average, and was usually too wide.", "Coordinates of k are in the reciprocal axes of the conventional cell.", "The remaining notes are on the crystal's structure and ground state.", "Without spin–orbit coupling, a narrow gap in r²SCAN+rVV10 of a compound of Sb, Te, Hg or Tl can be too wide as well as too narrow.", "With spin–orbit coupling a gap in r²SCAN+rVV10 is usually too narrow, so it needn't be nearer the real one than the gap without."], "caution": "Some of these results are doubtful; see the notes after them.", "structure": {"cell": {"a": 7.192, "b": 12.465, "c": 7.997, "beta": 107.43}, "sites": [["Tl", "2a", 0, 0, 0], ["Tl", "4g", 0, 0.3321, 0], ["Y", "4h", 0, 0.1666, 0.5], ["Sb", "2d", 0, 0.5, 0.5], ["Se", "4i", 0.2354, 0, 0.7081], ["Se", "8j", 0.2358, 0.333, 0.7067]], "relaxed_in": "r²SCAN+rVV10", "starting_structure": "a calculated one from the Alexandria database"}, "values": {"refractive_index_at_long_wavelengths": 3.18, "electronic_permittivity": 10.1, "refractive_index_at_589_nm": 4.06, "refractive_index_at_589_nm_by_polarisation": {"at 46° from a": 3.89, "along b": 4.0, "at 29° from c": 4.28}, "birefringence_at_long_wavelengths": 0.067, "birefringence_at_589_nm": 0.395, "abbe_number": null, "onset_of_direct_absorption_at_1_per_μm_eV": 1.77, "onset_above_band_gap_eV": 0.73, "onset_of_direct_absorption_at_10_per_μm_eV": 2.12, "direct_absorption_at_589_nm_per_μm": 9.5, "efficiency_of_an_ideal_solar_cell_0.5_μm_thick_by_direct_absorption_percent": 13.9}, "ground_state": {"method": "r²SCAN+rVV10", "program": "dft", "energy_above_hull_meV_per_atom": 3, "magnetic_order": "none"}, "notes_on_the_results": {"notes": ["Every transition is moved up by 0.25 eV, which makes the least direct gap 1.67 eV, as in HSE06. The band gap in HSE06 is 1.04 eV, and without phonons nothing is absorbed between the two.", "The transition across r²SCAN+rVV10's least direct gap, at the zone-boundary point k = (0, 1, 0), is allowed: its Kane energy 2|p|²/m is 2.11 eV, as a mean over polarisations.", "Some polarisation reaches 1 per μm at 1.69 eV, and at 1.95 eV all of them do, a spread of 0.26 eV. The first polarisation lies at 8° from a and the last nearly perpendicular to the ab plane, 88° apart.", "Up to 9 eV, the mean ε₂, smoothed by 0.1 eV, has a peak of 15 at 4.3 eV.", "Light of 589 nm lies above the direct gap, so the index there is the real part of a complex one, which we haven't tested and which can change fast with the wavelength. The mean index doesn't rise from 656 nm to 486, where it is 3.91 and 3.84, so it has no Abbe number.", "Sunlight (AM1.5G) offers 46.1 mA/cm² above the band gap of 1.04 eV, of which a film 500 nm thick on a mirror, with no reflection at its front, absorbs 20.8 by direct transitions. With only the radiative loss of a perfect absorber with that gap, a film's efficiency would be 13.9%. With so indirect a gap a real film also absorbs with a phonon's help, as silicon does, and could be far more efficient.", "Spin–orbit coupling, which is left out, narrows the least direct gap by 0.14 eV, and may move the onsets by as much."]}, "run_times": {"this_property": ["HSE06 single point with band energies (12 atoms, 48 k-points, bands at 1 k-point): 29 s on 16 vCPUs (Intel Xeon).", "r²SCAN+rVV10 single point with independent-particle optics (12 atoms, 48 k-points, 157 bands, k·p interpolation between the k-points): 2.4 min on 4 vCPUs (Intel Xeon).", "r²SCAN+rVV10 single point with independent-particle optics (12 atoms, 48 k-points, 1 k-point for the optics, 30 empty bands): 47 s on 4 vCPUs (Intel Xeon).", "Together these used 20 vCPU-minutes."]}}